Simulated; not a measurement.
{"formula": "Cs2AgZn(SCN)5", "space_group": "Pmn2_1", "property": "relaxed structure and formation energy", "method": {"name": "r²SCAN", "program": "dft", "known_error": "On compounds other than oxides and halides in our tests, it missed measured formation enthalpies by 0.06 eV per atom and volumes by 1.6% on average. Its competing phases and elements may have used any of our builds. Put on one zero, their energies agreed within 0.13 meV per atom in nine of ten, but about one magnetic run in fifty ended in another state."}, "notes": ["A learned potential took the relaxation's first steps, and DFT finished it. No distortion of lower symmetry was looked for, except any that an order of spins or orbitals brings, so the crystal may be unstable against one.", "The hull is built from a list of measured and predicted phases of these elements, in the same method. Most of those were relaxed by a learned potential and then loosely by DFT, which in a few left the potential's cell as it was.", "In our tests the cohesive energies of 22 transition metals missed by 0.4 eV per atom on average, and a compound carries its elements' errors in proportion.", "A label such as C1 counts that element's sites, in the structure's order.", "Our list of phases has no other structure of this formula, so none was compared.", "r²SCAN puts Cu's and Ag's filled d levels too high, so such a compound's gap is typically 0.6 to 1.1 eV too narrow, and can close."], "structure": {"cell": {"a": 10.896, "b": 5.961, "c": 13.302}, "sites": [["Cs", "4b", 0.2305, 0.0171, 0], ["Ag", "2a", 0, 0.4667, 0.3202], ["Zn", "2a", 0, 0.9846, 0.7366], ["C", "2a", 0, 0.0068, 0.2188], ["C", "2a", 0, 0.3475, 0.9033], ["C", "2a", 0, 0.344, 0.5723], ["C", "4b", 0.2096, 0.6366, 0.742], ["N", "2a", 0, 0.1687, 0.6131], ["N", "2a", 0, 0.1905, 0.8493], ["N", "2a", 0, 0.9846, 0.1313], ["N", "4b", 0.1473, 0.7975, 0.7403], ["S", "2a", 0, 0.0349, 0.3417], ["S", "2a", 0, 0.5478, 0.9841], ["S", "2a", 0, 0.58, 0.5123], ["S", "4b", 0.2056, 0.5869, 0.2414]], "relaxed_in": "r²SCAN", "before_relaxation": {"source": "a measured one from the Crystallography Open Database", "space_group": "Pmn2_1", "cell": {"a": 10.899, "b": 5.876, "c": 13.378}, "sites": [["Cs", "4b", 0.2326, 0.007, 0], ["Ag", "2a", 0, 0.4766, 0.3205], ["Zn", "2a", 0, 0.986, 0.7388], ["C", "2a", 0, 0.018, 0.2162], ["C", "2a", 0, 0.3465, 0.906], ["C", "2a", 0, 0.3522, 0.5756], ["C", "4b", 0.2084, 0.6317, 0.7417], ["N", "2a", 0, 0.1811, 0.6178], ["N", "2a", 0, 0.1917, 0.8528], ["N", "2a", 0, 0.9994, 0.1308], ["N", "4b", 0.1465, 0.7919, 0.7408], ["S", "2a", 0, 0.0396, 0.341], ["S", "2a", 0, 0.5515, 0.9867], ["S", "2a", 0, 0.591, 0.5134], ["S", "4b", 0.2069, 0.5975, 0.2415]]}}, "values": {"formation_energy_eV_per_atom": -0.222, "energy_above_hull_meV_per_atom": 169, "cohesive_energy_eV_per_atom": 4.56, "band_gap_eV": 3.35, "gap_is_direct": true, "least_direct_gap_eV": 3.35, "density_g_per_cm3": 2.8, "volume_Å3_per_atom": 22.74, "magnetic_order": "none", "dimensions_of_bonding": 3, "is_polar": true, "nearest_neighbours_Å": {"C–N": 1.17, "C–S": 1.61, "Zn–N": 1.94, "Ag–S": 2.57, "Cs–N": 3.06}, "neighbours": {"Cs": "5 N at 3.06 to 3.80 Å, 5 C at 3.44 to 4.12 Å and 6 S at 3.63 to 4.23 Å [2 more S at 4.62 to 4.68 Å]", "Ag": "5 S (4 at 2.57 to 2.64 and 1 at 3.40 Å) and 5 C at 3.06 to 3.49 Å", "Zn": "4 N (1 at 1.94, 2 at 1.95 and 1 at 1.98 Å) [ZnN₄ tetrahedron]", "C1": "1 N at 1.17 Å, 1 S at 1.64 Å (N–C–S 179°) and 1 Ag at 3.06 Å", "C2 and C3": "1 N at 1.18 Å, 1 S at 1.61 to 1.62 Å (N–C–S 176 to 178°) and 2 Cs at 3.44 to 3.77 Å", "C4": "1 N at 1.18 Å and 1 S at 1.62 Å (N–C–S 178°)", "N1 and N2": "1 C at 1.18 Å, 1 Zn at 1.94 to 1.98 Å (C–N–Zn 151 to 167°) and 2 Cs at 3.38 to 3.48 Å", "N3": "1 C at 1.17 Å and 2 Cs at 3.06 Å", "N4": "1 C at 1.18 Å, 1 Zn at 1.95 Å (C–N–Zn 160°) and 2 Cs at 3.64 and 3.80 Å", "S1": "1 C at 1.64 Å, 2 Ag at 2.59 and 3.40 Å and 2 Cs at 3.63 Å", "S2": "1 C at 1.61 Å and 2 Cs at 3.77 Å", "S3 and S4": "1 C at 1.62 Å, 1 Ag at 2.57 to 2.64 Å (C–S–Ag 105°) and 2 Cs at 3.80 to 4.23 Å"}, "shortest_distances_of_other_pairs_Å": {"Ag–N": 3.82}, "lowest_mixture_of_other_formulas": [{"formula": "N2", "space_group": "Pa-3", "share_of_atoms": 0.263, "formation_energy_eV_per_atom": -0.016, "structure_is_from": "the Materials Project"}, {"formula": "C", "share_of_atoms": 0.263}, {"formula": "Cs2S5", "space_group": "P2_12_12_1", "share_of_atoms": 0.23, "formation_energy_eV_per_atom": -0.757, "structure_is_from": "the Materials Project"}, {"formula": "CsAgZnS2", "space_group": "Cmme", "share_of_atoms": 0.165, "formation_energy_eV_per_atom": -0.929, "structure_is_from": "Alexandria"}, {"formula": "ZnS", "space_group": "F-43m", "share_of_atoms": 0.04, "formation_energy_eV_per_atom": -0.982, "structure_is_from": "the Materials Project"}, {"formula": "CsAg3S2", "space_group": "P-3m1", "share_of_atoms": 0.04, "formation_energy_eV_per_atom": -0.532, "structure_is_by_analogy": true}], "energy_above_that_mixture_meV_per_atom": 169}, "measured": ["Measured at an unlisted temperature: a = 10.899 Å, b = 5.876 Å and c = 13.378 Å (Acta Crystallographica C, 2001; COD 2012412). The relaxed volume is 0.8% larger. In the measured cell, the relaxed fractional coordinates put every atom within 0.09 Å of its measured place.", "Measured: volume 22.55 Å³/atom (293 K, diffraction)."], "notes_on_the_results": {"notes": ["Through its 5 S, Ag shares corners with 2 Ag (Ag–S–Ag 169°). Through its 4 N, Zn shares no corner. That count leaves out Cs and C.", "The formation energy is relative to bcc Cs, fcc Ag, hcp Zn, graphite, N₂ molecules and orthorhombic S₈.", "The CsAg₃S₂ in the mixture lies 21 meV per atom below a measured form, which is in space group C2/m (COD 1509993).", "The relaxed crystal is itself among the listed phases, and the Materials Project or the COD lists a sample in its space group.", "No moments survive from a start with parallel spins.", "The band gap is direct, at the zone-boundary point k = (0, 0.5, 0). The valence bands are as high at a point near k = (0.36, 0.5, 0), to within 0.01 eV. Here k is in the reciprocal axes of the conventional cell."]}, "run_times": {"relaxation_and_ground_state": ["The learned potential PET-MAD, first guess at the structure, which DFT may not use (38 atoms): 20 s on 4 vCPUs (Intel Xeon).", "r²SCAN single point, 2 runs (38 atoms): 23 s (12 k-points, spin-polarised) and 27 s (60 k-points) on 16 vCPUs (AMD EPYC).", "r²SCAN relaxation (38 atoms, 12 k-points, 6 steps): 25 s on 16 vCPUs (AMD EPYC).", "r²SCAN single point with band energies, 3 runs (38 atoms, 12 k-points): from 19 s (bands at 8 k-points) to 46 s (bands at 52 k-points) on 16 vCPUs (AMD EPYC), summing to 91 s.", "Together these used 46 vCPU-minutes."]}}